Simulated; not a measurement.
{"formula": "Ti2CS", "space_group": "P6_3/mmc", "property": "sound speeds, the Debye temperature, and rough estimates of the thermal conductivity", "method": {"name": "Christoffel's equation for sound, starting from the crystal as relaxed in optB86b-vdW", "program": "VASP 6.6.1", "run_in": "optB86b-vdW", "by_quantity": ["Debye temperature, longitudinal speed of sound, transverse speed of sound: optB86b-vdW, from the elastic constants"], "in_general": "The elastic constants, from strained cells in the ground state's own method, give the speeds and the Debye temperature. Cahill's model gives the conductivity of a glass, and Slack's formula a rough one for the crystal, with no scattering calculated and the anharmonicity guessed from Poisson's ratio. In our test on 51 measured crystals, with r²SCAN's elastic constants, Slack's was typically off by a factor of 2.6, either way. The ground state's own program gives the stresses. Our own scripts fit the elastic constants to them, and apply the published formulas."}, "structure": {"cell": {"a": 3.187, "c": 11.212}, "sites": [["Ti", "4f", "1/3", "2/3", 0.5994], ["C", "2a", 0, 0, 0], ["S", "2c", "1/3", "2/3", 0.25]], "relaxed_in": "optB86b-vdW", "starting_structure": "a measured one from the Crystallography Open Database"}, "values": {"longitudinal_sound_speed_of_a_polycrystal_in_km/s": 8.91, "shear_sound_speed_of_a_polycrystal_in_km/s": 5.44, "Debye_mean_of_the_sound_speeds_in_km/s": 5.99, "highest_sound_speed_in_any_direction_in_km/s": 9.25, "lowest_sound_speed_in_any_direction_in_km/s": 5.07, "acoustic_impedance_of_a_polycrystal_in_MRayl": 41.9, "Debye_temperature_from_the_elastic_constants_in_K": 772, "least_lattice_thermal_conductivity_at_300_K_by_Cahill's_model_in_W/(m_K)": 1.47, "lattice_thermal_conductivity_at_300_K_by_Slack's_formula_in_W/(m_K)": null}, "notes_on_the_results": {"notes": ["Sound, from the elastic constants by VASP's optB86b-vdW: in a polycrystal 8.91 km/s lengthwise and 5.44 in shear, from a bulk modulus of 188 GPa, a shear modulus of 139 GPa and a density of 4.71 g/cm³. Its acoustic impedance is 41.9 MRayl.", "The three waves' speeds in km/s are 8.55, 6.01 and 5.07 along a; 8.82, 6.01 and 6.01 along c. Over all directions they range from 5.07 to 9.25.", "Debye temperature: 772 K, from a mean speed of 5.99 km/s, which is over the single crystal's directions and weights the slowest waves most.", "Cahill's model gives 1.47 W/(m K) at 300 K for the conductivity that its lattice would have as a glass, which is roughly the least that it could have.", "In optB86b-vdW it is a metal, whose electrons carry and scatter heat, so Slack's estimate is left out."]}, "run_times": {"this_calculation": ["The learned potential PET-OMat, finite-difference Hessian to precondition DFT's relaxation, 4 runs (8 atoms): 8 to 11 s each on 4 vCPUs (Intel Xeon), summing to 37 s.", "VASP, optB86b-vdW relaxation in a fixed cell for the elastic constants, 4 runs (8 atoms, 2,646 k-points, 3 steps): 6.7 to 34 min each on 16 vCPUs (AMD EPYC), summing to 74 min.", "Together these used 20 vCPU-hours."]}}